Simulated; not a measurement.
{"material": "Pmmn Cu₃Sn(001) on R32 Ni₃Se₂(10-11)", "family": "joints between two conductors", "design": {"substrate": "Ni3Se2", "film": "Cu3Sn", "fit": 1}, "method": "One abrupt interface between two stoichiometric slabs in vacuum, at 0 K, with the film strained to the substrate. Indices are on the axes of each space group's standard setting. Each crystal was relaxed beforehand in r²SCAN+rVV10 in VASP. The learned potential PET-MAD ranked its faces and endings, and with D3 chose the arrangement, and but for magnetic metals and some other magnets set the film's thinning and inner displacements and each slab's far face, which DFT holds as they are. r²SCAN+rVV10 in our DFT code (PAW, 480 eV, dipole correction) relaxed up to 6 Å on each side of the interface, and the same atoms of each slab alone, for up to three pairs of endings. The values are those of the pair with the highest work of separation less the cost of its two cuts, which is the potential's less what the bare slabs gain in DFT.", "check_against_measurements": {"summary": "The works were compared with published values for 30 pairs. The 6 pairs of solid elements, whose values rest on estimated surface energies, were 0.27 J/m² off (root mean square), but the 24 of a metal on a carbide, nitride or boride, mostly measured as liquid drops and then raised by 28% (the median by which the solid metals' calculated surface energies exceed their liquids' measured surface tensions), were 1.3 J/m² too high on average, and their differences hardly beat predicting none (1.15 against 1.26 J/m²). The work functions of 41 faces, nearly all of elements, were 0.31 eV off, and 0.11 eV too low on average. Works between other compounds, and the distance, are unchecked. About a fifth of the library was added after this comparison: most of its magnets, ordered alloys and semimetals, every crystal of over 24 atoms, and those with Pr, Nd or a noble gas.", "properties": {"work of separation": {"bar": "missed, with an error in a change of 1.18 J/m², against a bar of 0.45 and 1.44 for predicting no change", "least_change_taken_as_resolved": "1.45 J/m²"}, "contact potential": {"bar": "missed, with an error in a change of 0.41 eV, against a bar of 0.30 and 0.82 for predicting no change", "least_change_taken_as_resolved": "0.45 eV"}}}, "warnings": ["Nothing tests how far the two crystals would react in time, or whether this interface could be grown. Other faces, endings or oxygen contents can give very different values."], "substrate": {"formula": "Ni3Se2", "space_group": "R32", "lattice_lengths_A": [5.96, 5.96, 7.173], "face": "(10-11)", "cells_in_the_ending": 1, "outer_planes_before_relaxing": "NiSe, Ni at 1.1 Å, NiSe at 2.1 Å", "on_the_relaxed_bare_face": "each element's outermost atom lies at a depth of 0.0 Å for Se and 0.3 Å for Ni", "bare_work_function_eV": 4.63}, "film": {"formula": "Cu3Sn", "space_group": "Pmmn", "lattice_lengths_A": [4.282, 5.459, 4.757], "face": "(001)", "cells_in_the_ending": 1, "outer_planes_before_relaxing": "CuSn, Cu₂ at 0.9 Å, Cu₂ at 2.4 Å", "on_the_relaxed_bare_face": "each element's outermost atom lies at a depth of 0.0 Å for Sn and 0.6 Å for Cu", "note": "The lattice lengths are the unstrained crystal's, and the bare levels the strained film's.", "bare_work_function_eV": 4.62}, "fit": "3 cells of Cu₃Sn(001) on 4 of Ni₃Se₂(10-11), with [100] along [1-10-1], in 70.2 Å² and 132 atoms; the film is strained by +2.4% and −2.2% in the plane and +0.1% along its normal", "values": {"work_of_separation_J_per_m2": 1.18, "shortest_distance_across_A": 2.47, "contact_potential_eV": -0.0}, "standard_errors": {}, "definitions": {"work_of_separation_J_per_m2": "The energy to part the interface into two relaxed slabs, with the film still strained.", "shortest_distance_across_A": "The shortest distance between an atom of the substrate and one of the film.", "contact_potential_eV": "The film's work function less the substrate's, on the bare faces that join."}, "search": ["the learned potential PET-MAD, with D3's dispersion, relaxed 32 placings, and has a work of separation of 1.35 J/m² for this one", "Ni₃Se₂ ends, before relaxing and in one cell of its face, in NiSe, Ni at 1.1 Å, NiSe at 2.1 Å", "Cu₃Sn ends, before relaxing and in one cell of its face, in CuSn, Cu₂ at 0.9 Å, Cu₂ at 2.4 Å"], "other_endings": [], "bonding": "shortest distance across 2.47 Å (Sn–Ni, the film's atom first); contacts within 1.17 times their covalent radii and 0.7 Å of both atoms' shortest: Sn–Ni 5.7 per nm² at 2.47–2.84 Å, Cu–Ni 4.3 per nm² at 2.47–2.74 Å, Cu–Se 4.3 per nm² at 2.55–2.93 Å, Sn–Se 2.8 per nm² at 2.86–2.91 Å", "structure": {"cell_A": [[4.19, 0.0, 0.0], [-0.193, 16.759, 0.0], [0.0, 0.0, 40.32]], "symbols": "Se Ni Ni Ni Se Se Ni Ni Ni Se Se Ni Ni Ni Se Se Ni Ni Ni Se Se Ni Ni Ni Se Se Ni Ni Ni Se Se Ni Ni Ni Se Se Ni Ni Ni Se Se Ni Ni Ni Se Se Ni Ni Ni Se Se Ni Ni Ni Se Se Ni Ni Ni Se Sn Cu Cu Cu Cu Cu Cu Sn Sn Cu Cu Cu Cu Cu Cu Sn Sn Cu Cu Cu Cu Cu Cu Sn Sn Cu Cu Cu Cu Cu Cu Sn Sn Cu Cu Cu Cu Cu Cu Sn Sn Cu Cu Cu Cu Cu Cu Sn Sn Cu Cu Cu Cu Cu Cu Sn Sn Cu Cu Cu Cu Cu Cu Sn Sn Cu Cu Cu Cu Cu Cu Sn", "substrate_atoms": 60, "positions_from_the_learned_potential_A": [[0.95, 0.86, 7.46], [0.01, 2.94, 7.77], [3.05, 0.89, 8.6], [0.93, 4.16, 9.7], [2.98, 3.0, 9.72], [1.02, 1.04, 11.75], [4.1, 3.1, 11.78], [3.09, 0.99, 12.82], [0.94, 4.13, 13.82], [3.0, 3.05, 13.86], [1.02, 1.05, 15.92], [4.1, 3.11, 15.89], [3.09, 1.04, 17.0], [0.75, 16.66, 18.12], [2.99, 3.13, 17.96], [0.9, 5.05, 7.46], [-0.04, 7.13, 7.77], [3.0, 5.08, 8.6], [0.88, 8.35, 9.7], [2.93, 7.19, 9.72], [0.97, 5.23, 11.75], [4.05, 7.29, 11.78], [3.04, 5.18, 12.82], [0.91, 8.37, 13.9], [2.99, 7.29, 13.91], [0.98, 5.27, 15.82], [4.1, 7.32, 15.98], [3.05, 5.19, 16.88], [0.93, 4.2, 17.94], [3.11, 7.08, 18.17], [0.86, 9.24, 7.46], [-0.09, 11.32, 7.77], [2.96, 9.27, 8.6], [0.83, 12.54, 9.7], [2.89, 11.38, 9.72], [0.92, 9.42, 11.75], [4.0, 11.48, 11.78], [3.0, 9.37, 12.82], [0.86, 12.5, 13.86], [2.96, 11.43, 13.93], [1.02, 9.4, 16.08], [-0.13, 11.46, 16.04], [3.12, 9.35, 17.25], [1.03, 8.11, 18.15], [3.01, 11.57, 18.21], [0.81, 13.43, 7.46], [-0.14, 15.51, 7.77], [2.91, 13.46, 8.6], [0.78, 16.73, 9.7], [2.84, 15.57, 9.72], [0.87, 13.61, 11.75], [3.95, 15.67, 11.78], [2.95, 13.56, 12.82], [0.8, 16.72, 13.85], [2.87, 15.63, 13.88], [0.9, 13.61, 15.92], [3.98, 15.69, 15.92], [2.99, 13.59, 16.99], [0.92, 12.67, 18.13], [2.82, 15.7, 17.94], [2.51, 0.81, 32.86], [2.35, 14.78, 32.43], [0.27, 13.41, 31.94], [0.24, 16.14, 31.94], [2.36, 13.31, 30.42], [2.33, 16.24, 30.42], [0.41, 0.81, 29.81], [0.25, 14.78, 29.57], [2.51, 0.81, 28.05], [2.35, 14.78, 27.87], [0.27, 13.4, 27.18], [0.24, 16.15, 27.18], [2.36, 13.36, 25.7], [2.33, 16.2, 25.69], [0.42, 0.83, 25.04], [0.26, 14.78, 24.87], [2.52, 0.74, 23.33], [2.35, 14.77, 23.18], [0.28, 13.42, 22.52], [0.25, 16.02, 22.43], [2.41, 13.4, 21.03], [2.38, 16.15, 20.95], [0.5, 0.77, 20.43], [0.35, 14.68, 20.0], [2.38, 11.98, 32.86], [2.41, 9.19, 32.43], [0.33, 7.83, 31.94], [0.3, 10.55, 31.94], [2.43, 7.72, 30.42], [2.4, 10.66, 30.42], [0.28, 11.99, 29.81], [0.32, 9.19, 29.57], [2.38, 11.98, 28.05], [2.41, 9.19, 27.87], [0.34, 7.82, 27.18], [0.3, 10.56, 27.18], [2.43, 7.77, 25.7], [2.4, 10.61, 25.69], [0.29, 11.98, 25.05], [0.31, 9.18, 24.83], [2.39, 12.0, 23.35], [2.4, 9.17, 23.06], [0.31, 7.8, 22.38], [0.31, 10.58, 22.53], [2.39, 7.74, 20.87], [2.41, 10.71, 21.02], [0.3, 12.01, 20.43], [0.33, 9.33, 20.18], [2.44, 6.4, 32.86], [2.48, 3.6, 32.43], [0.4, 2.24, 31.94], [0.37, 4.97, 31.94], [2.49, 2.14, 30.42], [2.46, 5.07, 30.42], [0.35, 6.4, 29.81], [0.38, 3.6, 29.57], [2.44, 6.4, 28.05], [2.48, 3.61, 27.87], [0.4, 2.23, 27.18], [0.36, 4.98, 27.18], [2.49, 2.19, 25.7], [2.46, 5.03, 25.69], [0.34, 6.4, 25.03], [0.39, 3.62, 24.84], [2.43, 6.44, 23.34], [2.49, 3.62, 23.09], [0.43, 2.16, 22.56], [0.36, 5.08, 22.47], [2.56, 2.03, 21.04], [2.48, 5.12, 21.01], [0.35, 6.36, 20.16], [0.46, 3.55, 20.32]], "relaxed_positions_A": [[0.95, 0.86, 7.46], [0.01, 2.94, 7.77], [3.05, 0.89, 8.6], [0.93, 4.16, 9.7], [2.98, 3.0, 9.72], [1.02, 1.04, 11.75], [4.1, 3.1, 11.78], [3.09, 0.99, 12.82], [0.94, 4.14, 13.81], [3.01, 3.05, 13.86], [1.03, 1.05, 15.93], [4.12, 3.12, 15.89], [3.11, 1.04, 17.01], [0.78, 16.67, 18.13], [3.01, 3.13, 17.96], [0.9, 5.05, 7.46], [-0.04, 7.13, 7.77], [3.0, 5.08, 8.6], [0.88, 8.35, 9.7], [2.93, 7.19, 9.72], [0.97, 5.23, 11.75], [4.05, 7.29, 11.78], [3.04, 5.18, 12.82], [0.92, 8.38, 13.89], [3.0, 7.29, 13.91], [0.99, 5.27, 15.8], [4.12, 7.34, 15.99], [3.07, 5.19, 16.86], [0.95, 4.21, 17.92], [3.11, 7.07, 18.15], [0.86, 9.24, 7.46], [-0.09, 11.32, 7.77], [2.96, 9.27, 8.6], [0.83, 12.54, 9.7], [2.89, 11.38, 9.72], [0.92, 9.42, 11.75], [4.0, 11.48, 11.78], [3.0, 9.37, 12.82], [0.86, 12.5, 13.84], [2.96, 11.43, 13.93], [1.04, 9.41, 16.08], [-0.12, 11.47, 16.04], [3.13, 9.35, 17.27], [1.04, 8.13, 18.16], [3.02, 11.61, 18.19], [0.81, 13.43, 7.46], [-0.14, 15.51, 7.77], [2.91, 13.46, 8.6], [0.78, 16.73, 9.7], [2.84, 15.57, 9.72], [0.87, 13.61, 11.75], [3.95, 15.67, 11.78], [2.95, 13.56, 12.82], [0.8, 16.73, 13.84], [2.88, 15.64, 13.87], [0.9, 13.61, 15.88], [4.0, 15.7, 15.91], [2.99, 13.59, 16.94], [0.92, 12.72, 18.09], [2.85, 15.7, 17.93], [2.5, 0.84, 32.97], [2.34, 14.8, 32.54], [0.26, 13.44, 32.05], [0.23, 16.17, 32.05], [2.35, 13.34, 30.53], [2.32, 16.27, 30.53], [0.4, 0.84, 29.92], [0.24, 14.8, 29.68], [2.5, 0.84, 28.16], [2.34, 14.8, 27.98], [0.26, 13.43, 27.3], [0.22, 16.18, 27.29], [2.35, 13.38, 25.81], [2.32, 16.22, 25.81], [0.41, 0.85, 25.16], [0.25, 14.8, 24.93], [2.52, 0.79, 23.41], [2.35, 14.79, 23.23], [0.28, 13.43, 22.54], [0.25, 16.06, 22.48], [2.4, 13.42, 21.08], [2.38, 16.19, 21.02], [0.51, 0.79, 20.47], [0.37, 14.73, 20.02], [2.37, 12.01, 32.97], [2.4, 9.21, 32.54], [0.32, 7.85, 32.05], [0.29, 10.58, 32.05], [2.42, 7.75, 30.53], [2.39, 10.68, 30.53], [0.27, 12.01, 29.92], [0.31, 9.22, 29.68], [2.37, 12.01, 28.16], [2.4, 9.22, 27.98], [0.32, 7.84, 27.3], [0.29, 10.59, 27.29], [2.42, 7.8, 25.81], [2.39, 10.64, 25.81], [0.28, 12.0, 25.18], [0.3, 9.21, 24.86], [2.38, 12.01, 23.44], [2.39, 9.2, 23.07], [0.3, 7.82, 22.39], [0.29, 10.64, 22.52], [2.38, 7.77, 20.91], [2.39, 10.77, 21.06], [0.28, 12.06, 20.39], [0.33, 9.36, 20.18], [2.43, 6.42, 32.97], [2.47, 3.63, 32.54], [0.39, 2.27, 32.05], [0.36, 4.99, 32.05], [2.48, 2.16, 30.53], [2.45, 5.09, 30.53], [0.34, 6.42, 29.92], [0.37, 3.63, 29.68], [2.43, 6.42, 28.16], [2.47, 3.63, 27.98], [0.39, 2.26, 27.3], [0.35, 5.0, 27.29], [2.48, 2.21, 25.81], [2.45, 5.05, 25.81], [0.34, 6.42, 25.16], [0.38, 3.65, 24.89], [2.43, 6.47, 23.44], [2.48, 3.65, 23.15], [0.43, 2.22, 22.58], [0.36, 5.12, 22.51], [2.57, 2.08, 21.08], [2.49, 5.17, 21.07], [0.34, 6.41, 20.17], [0.48, 3.6, 20.31]], "largest_force_eV_per_A": 0.022}, "run_times": ["structure search with the learned potential PET-MAD and D3 (132 atoms): 122 s on 16 vCPUs (Intel Xeon).", "r²SCAN+rVV10 relaxation of a slab in our DFT code, 3 runs (60 to 132 atoms): 104 to 1,235 s each on 16 vCPUs (Intel Xeon).", "r²SCAN+rVV10 single point of a slab in our DFT code, 3 runs (60 to 132 atoms): 85 to 574 s each on 16 vCPUs (Intel Xeon)."]}